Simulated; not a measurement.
{"formula": "Sc2ZrPt", "space_group": "Cmcm", "property": "Bader charges", "method": {"name": "r²SCAN, with Bader's analysis of the density", "program": "our DFT code", "known_error": "In our tests on over 100 crystals, our DFT code's and VASP's mean charges of an element differed by 0.01 e in the median, and by about 0.3 e at most, in perchlorates, where our DFT code's match a calculation with all the electrons."}, "notes": ["A Bader charge is not an oxidation state: in a salt it's usually smaller, and in an alloy it also counts how the atoms share the space.", "Our own script averages the atoms' charges, and gives any maximum of the density on a bond between two like atoms of a non-metal or metalloid to those atoms.", "Electrons between the atoms, as in an electride, count as an atom's unless the density has a maximum there.", "The values leave out spin–orbit coupling."], "caution": "The crystal's structure or ground state is in some doubt; see the notes after the results.", "values": {"mean_charges_e": {"Sc": 1.33, "Zr": 0.02, "Pt": -2.69}, "mean_basin_volumes_Å3": {"Sc": 13.2, "Zr": 26.9, "Pt": 32.7}}, "structure": {"cell": {"a": 3.428, "b": 11.435, "c": 8.781}, "sites": [["Sc", "8f", 0, 0.1326, 0.0622], ["Zr", "4c", 0, 0.4404, 0.25], ["Pt", "4c", 0, 0.7478, 0.25]], "relaxed_in": "r²SCAN", "starting_structure": "a calculated one from the Alexandria database"}, "ground_state": {"method": "r²SCAN", "program": "our DFT code", "energy_above_hull_meV_per_atom": 110, "magnetic_order": "ferromagnetic", "kind_of_order_is_decided_in_this_method": false}, "notes_on_the_results": {"notes": ["The remaining notes are on the crystal's structure and ground state.", "The magnetic order is undecided, since the lowest states are too close to rank with confidence. DFT often gives a metal weak moments that the real one lacks, so this one's may not be real."]}, "run_times": {"this_property": ["Our DFT code, r²SCAN single point with Bader charges (8 atoms, 576 k-points, spin-polarised): 41 s on 16 vCPUs (Intel Xeon)."]}}